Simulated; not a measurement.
{"formula": "VRuIrAl", "space_group": "F-43m", "property": "orbital make-up of the electronic states", "method": {"name": "r²SCAN, with Löwdin's projections of the states", "program": "our DFT code", "known_error": "In our tests on 61 crystals, our DFT code and VASP agreed within 0.05 eV on a centre and 1 point on a share nine times in ten, but another choice of orbitals often changes a share by 10 to 60% of itself, and typically moves a centre by 0.1 eV, or by 0.3 for an early metal's d and 0.7 for a metal's p."}, "notes": ["Our DFT code projects the states on free atoms' orbitals, made orthogonal by Löwdin's method, and our own script averages over energy, so counts and shares are approximate.", "A shell's centre is the mean energy of the middle 80% of its filled states, over all its element's atoms, and its marks are the means around their 10% and 90% points. Its count includes its share of the bonds, so a formally empty shell has one too.", "Energies are from the Fermi level, and states are counted down to −12 eV, or −17 for V 3d and Al 3p. A shell may have gaps between its marks, so its centre is a mean and needn't be a level. Weight in a distant band can pull a mark far out, and the centre too.", "Densities of states are of both spins, and are converged to about 5%, except beside narrow peaks and in dips. Those at the Fermi level are averaged over about 0.1 eV, so beside a steep edge they take in its tail.", "The rest of the states lies in shells that aren't named, such as most elements' outer s, or in no orbital, as between the atoms. Most metals' empty p shells aren't projected on, so their neighbours' counts and shares take in part of that weight.", "These states are calculated without spin–orbit coupling, which would split Ir 5d.", "The remaining notes are on the crystal's structure and ground state.", "r²SCAN can give a metal moments that are too large, or that the real one lacks, and can choose the wrong order."], "caution": "The crystal's structure or ground state is in some doubt; see the notes after the results.", "structure": {"cell": {"a": 5.996}, "sites": [["V", "4a", 0, 0, 0], ["Ru", "4c", 0.25, 0.25, 0.25], ["Ir", "4d", 0.75, 0.75, 0.75], ["Al", "4b", 0.5, 0.5, 0.5]], "relaxed_in": "r²SCAN", "starting_structure": "a calculated one from the Alexandria database"}, "values": {"filled_shells": {"V 3d": {"electrons_per_atom": 3.7, "centre_eV": -2.83, "lower_mark_eV": -5.7, "upper_mark_eV": -0.3}, "Ru 4d": {"electrons_per_atom": 7.5, "centre_eV": -3.31, "lower_mark_eV": -5.8, "upper_mark_eV": -1.7}, "Ir 5d": {"electrons_per_atom": 8.0, "centre_eV": -4.17, "lower_mark_eV": -6.0, "upper_mark_eV": -2.1}, "Al 3p": {"electrons_per_atom": 2.3, "centre_eV": -4.58, "lower_mark_eV": -7.2, "upper_mark_eV": -1.7}}, "states_at_the_fermi_level_per_eV_per_atom": 0.64, "mean_states_per_eV_per_atom_in_ranges_from_the_fermi_level": {"−1.5 to 0 eV": 0.32, "−0.3 to 0 eV": 0.52, "0 to 0.3 eV": 0.77, "0 to 1.5 eV": 1.09}, "shares_at_the_fermi_level_percent": {"V 3d": 73, "Ir 5d": 12, "Ru 4d": 11, "Al 3p": 1, "the rest": 3}, "states_at_the_fermi_level_per_eV_per_atom_of_its_element": {"V 3d": 1.88, "Ru 4d": 0.28, "Ir 5d": 0.31, "Al 3p": 0.017}}, "ground_state": {"method": "r²SCAN", "program": "our DFT code", "energy_above_hull_meV_per_atom": 43, "magnetic_order": "ferromagnetic", "kind_of_order_is_decided_in_this_method": false}, "notes_on_the_results": {"notes": ["Within 1.5 eV of the Fermi level the density of states, per eV and atom and averaged over about 0.1 eV, is highest (1.55) at +0.70 eV. Within 1.5 eV of the Fermi level it is lowest (0.13) at −0.85 eV.", "The remaining notes are on the crystal's structure and ground state.", "The magnetic order is undecided, since the lowest states are too close to rank with confidence."]}, "run_times": {"this_property": ["Our DFT code, r²SCAN single point with density of states (4 atoms, 10×10×10 k-mesh, 19×19×19 k-mesh for the density of states, spin-polarised): 39 s on 4 vCPUs (AMD EPYC)."]}}